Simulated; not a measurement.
{"formula": "Tl5U2Br12", "space_group": "C2/m", "property": "relaxed structure and formation energy", "method": {"name": "r²SCAN+U (U = 1 eV on uranium)", "program": "dft", "known_error": "On oxides and halides of Ce and uranium in our tests, it missed measured formation enthalpies by 0.04 eV per atom on average."}, "notes": ["A learned potential took the relaxation's first steps, and DFT finished it. No distortion of lower symmetry was looked for, except any that an order of spins or orbitals brings, so the crystal may be unstable against one.", "The values with spin–orbit coupling rest on a further run, with no atom moved and the spins started along c. All the others leave it out.", "The hull is built from a list of measured and predicted phases of these elements, in the same method. Most of those were relaxed by a learned potential and then loosely by DFT, which in a few left the potential's cell as it was.", "The energies of the metals with a U, and of O₂, F₂ and Cl₂, each have a shift that is fitted to measured formation enthalpies.", "A label such as Tl1 counts that element's sites, in the structure's order.", "Our list of phases has no other structure of this formula, so none was compared.", "The moments on uranium are the spins alone, without the orbital moment, which opposes the spin and is usually as large or larger. The real moments on uranium, and their order, may be quite different, or they may vanish.", "Uranium has no stable isotope, so this crystal is radioactive.", "The formation energy isn't corrected for spin–orbit coupling.", "r²SCAN+U can choose the wrong magnetic order, or give one to a crystal that really has none."], "caution": "Some of these results are doubtful; see the notes after them.", "structure": {"cell": {"a": 18.225, "b": 8.595, "c": 10.523, "beta": 110.46}, "sites": [["Tl", "2a", 0, 0, 0], ["Tl", "4i", 0.2791, 0, 0.1202], ["Tl", "4i", 0.3205, 0, 0.7262], ["U", "4h", 0, 0.2527, 0.5], ["Br", "4i", 0.0148, 0, 0.6912], ["Br", "4i", 0.4892, 0, 0.3035], ["Br", "8j", 0.1416, 0.2563, 0.0455], ["Br", "8j", 0.1606, 0.2593, 0.5692]], "relaxed_in": "r²SCAN+U (U = 1 eV on uranium)", "before_relaxation": {"source": "a calculated one from the Alexandria database", "space_group": "C2/m", "cell": {"a": 18.332, "b": 8.582, "c": 10.793, "beta": 109.42}, "sites": [["Tl", "2a", 0, 0, 0], ["Tl", "4i", 0.2811, 0, 0.121], ["Tl", "4i", 0.3207, 0, 0.73], ["U", "4h", 0, 0.2514, 0.5], ["Br", "4i", 0.011, 0, 0.6852], ["Br", "4i", 0.4911, 0, 0.3111], ["Br", "8j", 0.143, 0.2547, 0.0486], ["Br", "8j", 0.1584, 0.2576, 0.5675]]}}, "values": {"formation_energy_eV_per_atom": -1.264, "energy_above_hull_meV_per_atom": 98, "band_gap_eV": 0.0, "states_at_fermi_level_per_eV_per_atom": 0.37, "unenhanced_sommerfeld_coefficient_mJ_per_K2_per_mol_of_atoms": 0.88, "density_g_per_cm3": 5.28, "volume_Å3_per_atom": 40.64, "magnetic_order": "ferromagnetic", "kind_of_order_is_decided_in_this_method": false, "net_moment_μB_per_formula_unit": 5.0, "band_gap_with_spin_orbit_eV": 0.0, "states_at_fermi_level_with_spin_orbit_per_eV_per_atom": 0.43, "dimensions_of_bonding": 3, "is_polar": false, "nearest_neighbours_Å": {"U–Br": 2.76, "Tl–Br": 3.08}, "neighbours": {"Tl1": "6 Br (4 at 3.30 and 2 at 3.35 Å) [TlBr₆ octahedron, angles 79 to 101°]", "Tl2": "7 Br at 3.22 to 3.70 Å", "Tl3": "5 Br (2 at 3.08, 2 at 3.58 and 1 at 3.59 Å, the nearest two 86° apart) [2 more Br at 3.85 Å]", "U": "6 Br (2 at 2.76, 2 at 2.91 and 2 at 2.92 Å) [UBr₆ octahedron, angles 83 to 95°]", "Br1": "2 U at 2.91 Å (97° apart) and 1 Tl at 3.35 Å", "Br2": "2 U at 2.92 Å (93° apart) and 2 Tl at 3.59 and 3.64 Å", "Br3": "4 Tl at 3.08 to 3.36 Å", "Br4": "1 U at 2.76 Å and 2 Tl at 3.58 and 3.70 Å"}, "lowest_mixture_of_other_formulas": [{"formula": "Tl2UBr6", "space_group": "P2_1/c", "share_of_atoms": 0.474, "formation_energy_eV_per_atom": -1.382, "structure_is_from": "Alexandria"}, {"formula": "Tl2UBr5", "space_group": "Pnma", "share_of_atoms": 0.421, "formation_energy_eV_per_atom": -1.438, "structure_is_from": "Alexandria"}, {"formula": "TlBr", "space_group": "Cmcm", "share_of_atoms": 0.105, "formation_energy_eV_per_atom": -0.975, "structure_is_from": "the Materials Project"}], "energy_above_that_mixture_meV_per_atom": 98}, "notes_on_the_results": {"notes": ["The states at the Fermi level are averaged over about 0.1 eV. Its bands overlap so little that this average may be what gives it most of them, so they and the Sommerfeld coefficient are only rough.", "Through its 6 Br, Tl1 shares edges with 2 Tl, and corners with 8 Tl (Tl–Br–Tl 121 to 143°) and 4 U. Through its 7 Br, Tl2 shares edges with 6 Tl and 2 U, and corners with 3 Tl. Through its 5 Br, Tl3 shares edges with 3 Tl, and corners with 3 Tl (Tl–Br–Tl 121 to 146°) and 4 U. Through its 6 Br, U shares edges with 2 Tl and 2 U, and corners with 6 Tl.", "The formation energy is relative to hcp Tl, uranium's fitted energy and solid Br₂.", "The magnetic order is undecided, since the lowest states are too close to rank with confidence.", "An order of the f orbitals shifts atoms by up to 0.02 Å, which is averaged out in the structure that is given.", "Occupations of the f shells' natural orbitals, out of 1 for each spin, with U = 1 eV on uranium: U, majority 1.00, 0.99, 0.54, 0.11, 0.07, 0.06, 0.00 and minority 0.07, 0.06, 0.05, 0.02 × 2, 0.01, 0.00. These 5f orbitals are found without spin–orbit coupling, which would mix them, so the real states are combinations of them.", "The electrons with a U may settle in several states, and this is the lowest that a search found in this cell. The orbitals with a U have less symmetry than the starting structure, and the atoms were free to follow.", "Any gap is under 0.05 eV, as the valence and conduction bands touch or nearly do. They are at most 0.02 eV apart.", "The crystal comes out as a metal with its U, which suits insulators: a U favours moments, and an order of charges or orbitals that would open a gap can be missed."]}, "run_times": {"relaxation_and_ground_state": ["The learned potential PET-OMat, first guess at the structure, which DFT may not use (19 atoms): 11 s on 4 vCPUs (AMD EPYC).", "r²SCAN+U single point, 6 runs (19 atoms, spin-polarised): from 98 s (12 k-points, light settings) to 13 min (15 k-points) on 4 vCPUs (Intel Xeon), summing to 30 min.", "r²SCAN+U single point, 16 runs (light settings): from 50 s (19 atoms, 50 k-points, spin-polarised) to 7.1 min (38 atoms, 24 k-points, spin-polarised) on 16 vCPUs (Intel Xeon), summing to 52 min.", "r²SCAN+U search for the lowest filling of the orbitals, 3 runs (19 atoms, 6 k-points, spin-polarised, light settings): 2.8 to 9.5 min each on 4 vCPUs (Intel Xeon), summing to 21 min.", "r²SCAN+U relaxation, 5 runs (spin-polarised): from 8.2 min (19 atoms, 120 k-points, 2 steps) to 68 min (38 atoms, 60 k-points, 2 steps) on 16 vCPUs (Intel Xeon), summing to 2.4 h.", "r²SCAN+U single point with band energies, 3 runs (19 atoms, 120 k-points, spin-polarised): from 4.1 min (bands at 15 k-points) to 7.5 min (bands at 50 k-points) on 16 vCPUs (Intel Xeon), summing to 18 min.", "r²SCAN+U single point with density of states (19 atoms, 30 k-points, 240-point k-mesh for the density of states, spin-polarised): 2.3 min on 16 vCPUs (Intel Xeon).", "r²SCAN+U+SOC single point with density of states (19 atoms, 30 k-points, 240-point k-mesh for the density of states): 34 min on 16 vCPUs (Intel Xeon).", "Together these used 70 vCPU-hours."]}}